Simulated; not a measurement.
{"formula": "Cs3KCdCl6", "space_group": "R-3c", "property": "orbital make-up of the electronic states", "method": {"name": "r²SCAN+rVV10, with Löwdin's projections of the states", "program": "our DFT code", "known_error": "In our tests on 61 crystals, our DFT code and VASP agreed within 0.05 eV on a centre and 1 point on a share nine times in ten, but another choice of orbitals often changes a share by 10 to 60% of itself, and typically moves a centre by 0.1 eV, or by 0.3 for an early metal's d and 0.7 for a metal's p."}, "notes": ["Our DFT code projects the states on free atoms' orbitals, made orthogonal by Löwdin's method, and our own script averages over energy, so counts and shares are approximate.", "A shell's centre is the mean energy of the middle 80% of its filled states, over all its element's atoms, and its marks are the means around their 10% and 90% points. Its count includes its share of the bonds, so a formally empty shell has one too.", "In our tests against measurement (in arXiv:1505.05245 and arXiv:2007.11150), r²SCAN put the d states of Zn and Cd 1.6 to 3.2 eV too high.", "Energies are from the valence-band top, and states are counted down to −17 eV. A shell may have gaps between its marks, so its centre is a mean and needn't be a level. Weight in a distant band can pull a mark far out, and the centre too.", "The shares of the highest filled and the lowest empty state are means over any states that are degenerate with them. Those within 0.3 eV can differ, since a flatter band nearby can outweigh that state.", "The empty d shell of Cs isn't projected on, so the other atoms' shares take in part of that weight.", "These states are calculated without spin–orbit coupling, which would split Cs 5p.", "The remaining notes are on the crystal's structure and ground state.", "The gap of a halide in r²SCAN+rVV10 is typically 25 to 35% too narrow, by our tests."], "caution": "Some of these results are doubtful; see the notes after them.", "values": {"filled_shells": {"Cs 5p": {"electrons_per_atom": 6.0, "centre_eV": -5.79, "lower_mark_eV": -6.0, "upper_mark_eV": -5.5}, "K 3p": {"electrons_per_atom": 6.0, "centre_eV": -11.09, "lower_mark_eV": -11.2, "upper_mark_eV": -11.0}, "Cd 4d": {"electrons_per_atom": 10.0, "centre_eV": -6.15, "lower_mark_eV": -6.3, "upper_mark_eV": -5.7}, "Cl 3p": {"electrons_per_atom": 5.8, "centre_eV": -0.72, "lower_mark_eV": -1.9, "upper_mark_eV": -0.2}}, "shares_within_0.3_eV_of_the_valence_band_top_percent": {"Cl 3p": 95, "Cd 4d": 3, "the rest": 2}, "shares_within_0.3_eV_of_the_conduction_band_bottom_percent": {"Cl 3p": 13, "the rest": 87}, "shares_of_the_highest_filled_state_percent": {"Cl 3p": 93, "Cd 4d": 5, "the rest": 2}, "shares_of_the_lowest_empty_state_percent": {"Cl 3p": 9, "the rest": 91}}, "structure": {"cell": {"a": 12.933, "c": 15.226}, "sites": [["Cs", "18e", 0.3722, 0, 0.25], ["K", "6a", 0, 0, 0.25], ["Cd", "6b", 0, 0, 0], ["Cl", "36f", 0.0225, 0.1755, 0.396]], "relaxed_in": "r²SCAN+rVV10", "starting_structure": "a guess, made by putting other elements into another crystal's structure, and relaxing or resizing it with learned potentials"}, "ground_state": {"method": "r²SCAN+rVV10", "program": "our DFT code", "energy_above_hull_meV_per_atom": 0, "magnetic_order": "none"}, "notes_on_the_results": {"notes": ["The highest energy at which Cs 5p holds most of the states is −5.63 eV, and the next band begins 2.75 eV above that. The highest energy at which K 3p holds most of the states is −10.98 eV, and the next band begins 4.65 eV above that.", "The rest of the states lies in shells that aren't named, such as most elements' outer s, or in no orbital, as between the atoms. At the conduction-band bottom it is so large that the named shells are a poor description. Most metals' empty p shells aren't projected on, so their neighbours' counts and shares take in part of that weight."]}, "run_times": {"this_property": ["Our DFT code, r²SCAN+rVV10 single point with density of states (22 atoms, 3×3×3 k-mesh, 6×6×6 k-mesh for the density of states): 33 s on 16 vCPUs (Intel Xeon)."]}}